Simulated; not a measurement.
{"formula": "HgC3NH4Br2", "space_group": "P-1", "property": "effective masses", "method": {"name": "r²SCAN+rVV10 without spin–orbit coupling or phonons, as the bare bands' conductivity masses, averaged over each edge's carriers at 300 K", "program": "The DFT code and BoltzTraP2 26.3.1", "known_error": "We have no test on crystals of molecules, whose masses depend strongly on the functional, and whose real carriers often hop as small polarons."}, "notes": ["A carrier's mass is the harmonic mean over directions.", "The distance to the next band is the least at one k-point, among the states within 0.1 eV of the edge.", "Spin–orbit coupling on its heavy atoms can change the masses markedly.", "Coordinates of k are in the reciprocal axes of the conventional cell.", "The remaining notes are on the crystal's structure and ground state.", "In a crystal of molecules, the gap in r²SCAN+rVV10 was typically 35 to 45% narrower than by G₀W₀ in our tests."], "caution": "Some of these results are doubtful; see the notes after them.", "structure": {"cell": {"a": 3.994, "b": 9.102, "c": 9.889, "alpha": 100.59, "beta": 98.22, "gamma": 108.29}, "sites": [["N", "2i", -0.0519, 0.1078, 0.1049], ["H", "2i", 0.0228, 0.8977, 0.3159], ["H", "2i", 0.0634, 0.2667, 0.979], ["H", "2i", 0.4202, 0.2024, 0.7817], ["H", "2i", 0.2831, -0.002, 0.6914], ["Hg", "2i", 0.1205, 0.3577, 0.3082], ["C", "2i", 0.09, 0.0396, 0.8803], ["C", "2i", 0.0348, 0.1464, 0.9878], ["C", "2i", 0.1991, 0.0875, 0.7523], ["Br", "2i", 0.2244, 0.5124, 0.8313], ["Br", "2i", 0.4802, 0.727, 0.5251]], "relaxed_in": "r²SCAN+rVV10", "starting_structure": "a measured one from the Crystallography Open Database"}, "values": {"electron_mass_mₑ": 1.9, "electron_masses_by_direction_mₑ": {"at 21° from a": 1.1, "at 18° from c": 2.6, "at 16° from the normal to the ac plane": 4.8}, "electron_density_of_states_mass_mₑ": 3.2, "effective_density_of_conduction_states_at_300_K_per_cm3": 1.5e+20, "conduction_bottom_at": "zone-boundary point k = (0.5, 0, 0)", "distance_to_the_next_conduction_band_eV": 0.05, "hole_mass_mₑ": 1.3, "hole_masses_by_direction_mₑ": {"at 10° from a": 0.77, "at 10° from [111]": 1.2, "at 14° from [01−1]": 8.7}, "hole_density_of_states_mass_mₑ": 1.8, "effective_density_of_valence_states_at_300_K_per_cm3": 6.3e+19, "valence_top_at": "zone-boundary point k = (0, 0.5, −0.5)", "distance_to_the_next_valence_band_eV": 0.11}, "ground_state": {"method": "r²SCAN+rVV10", "program": "dft", "energy_above_hull_meV_per_atom": 213, "magnetic_order": "none"}, "notes_on_the_results": {"notes": ["HSE06 puts the conduction bottom at Γ, so the electrons' masses may differ from these."]}, "run_times": {"this_property": ["r²SCAN+rVV10 single point with band energies, 5 runs (22 atoms, 30 k-points): from 11 s (bands at 90 k-points) to 20 s (bands at 320 k-points) on 16 vCPUs (AMD EPYC), summing to 80 s.", "BoltzTraP2, band interpolation and Boltzmann transport (22 atoms, 5 bands, 616 irreducible k-points): 8 s on 4 vCPUs (AMD EPYC).", "Together these used 22 vCPU-minutes."]}}